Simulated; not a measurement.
{"property": "hyperfine couplings of a paramagnetic defect, as ESR and ENDOR would see them", "host": "monoclinic HfO₂", "formula": "HfO2", "defect": "In on a site of Hf next to an interstitial H", "symbol": "In_Hf–H_i", "charge": -1, "spin_S": "1/2", "method": "Every coupling is calculated by DFT, and not measured, in the plane-wave PAW program VASP 6.6.1 (a patched build), with the tensors as in Szász, Hornos, Marsman and Gali (Phys. Rev. B 88, 075202). Each is under its method's name: the screened hybrid HSE06; DD-PBE0, an unscreened hybrid with a share of 1/ε∞ = 0.22 of exact exchange (with ε∞ from r²SCAN in our DFT code); the meta-GGA r²SCAN; or the GGA PBEsol. With less exact exchange a trapped carrier tends to spread further. The cell has 144 sites, on r²SCAN's lattice from our DFT code, with the Γ point alone, a cutoff of 400 eV and the PAW files H, Hf_sv, In_d and O. The starting structure and the spin came from an earlier search over sites, shapes and spins, in r²SCAN and HSE06 in our DFT code. HSE06 relaxed it at that spin, aiming at forces under 0.05 eV/Å. Each method was then made self-consistent at that one structure and spin, from HSE06's orbitals. The contact term includes VASP's perturbative term for the core's polarisation at O, which VASP finds with a GGA's potential in every method. It leaves out the frozen core's polarisation at Hf and In. No quadrupole coupling is given for Hf, as the field gradient there depends too much on the PAW file or on spin–orbit coupling. The calculation is scalar-relativistic, with no spin–orbit coupling, and so has no g shift and no orbital term. It has no vibrations either. Nuclear spins, moments and abundances are from EasySpin's table, after Stone (IAEA INDC(NDS)-0658 and 0650).", "lab_check": "Couplings of a host's own d metal, or of a guest like it, with spin in its d shell are hardly checked, and may be as poor as those of other transition metals. For transition-metal guests' own nuclei, the method missed its check against 28 measured couplings: HSE06's median error in a coupling's size was 39%, with 8 within 30%. DD-PBE0's was 39%, r²SCAN's 51% and PBEsol's 48%. Even the 16 d³ and d⁵ ions of V to Fe, which have little orbital moment, were all too small in size in HSE06, by 30 to 57%. The 5 d⁷ and d⁸ ions of Co, Ni and Cu, whose orbital term is left out, were all too large, by 15 to 216%. For nuclei other than transition-metal guests' own, the method passed its check against 73 measured couplings of 45 centres: HSE06's median error in a coupling's size was 7%, with 65 within 30%. DD-PBE0's was 7%, r²SCAN's 10% and PBEsol's 19%. HSE06's median error in 16 measured quadrupole couplings' sizes was 8%, and 58 of 71 centres had the point group of their source's model. Signs weren't checked, and many of the measured values were read from abstracts or from others' tables. Another 8 measured centres have no finished calculation.", "known_error": "In tests in HSE06 on a few centres, the largest coupling of the atom with the most spin changed by up to 7% in a cell twice as large (5 centres, in SiC, AlN, Si₃N₄ and HfO₂), by up to 3% with a higher cutoff and finer grids (9 centres), and by under 1% when relaxed further (10). In the first two of those tests, weaker couplings changed by up to 11% and 6%. All of those were at the Γ point. For five more centres in smaller cells of InGaZnO₄, In₂O₃ and ZnO, three of them at a mean-value point, the higher cutoff and finer grids changed none by over 4%. In narrower gaps the spin reaches further, and the errors are larger: for Se⁺ in Si, in PBEsol, 512 sites on a mesh changed the nearest Si's coupling by about 20%, and a weaker one by over a factor of two. Each PAW file was tested on a few small radicals or free ions, against all-electron X2C in PySCF in the same functional, with the coupling's operator by our own code. Each isotope below has VASP's error in a for the worst test with s-like spin, and for the worst with pure p or d spin, whose a comes from polarisation alone, where there was such a test. Those errors are percentages of the all-electron HSE06 value, and a positive one lies on the side away from zero. With p or d spin, much of r²SCAN's and PBEsol's difference from HSE06 in a is this error in the core's treatment, so b and the atoms' spins compare the functionals more fairly. The field gradients weren't tested in that way. Quadrupole couplings of B, Zn, Ga, Ge and In may be somewhat off. Searching 61 defects again, with three times the random moves, found a lower state at 7 of their 183 stable charges (4%).", "definitions": "Couplings are for H = S·A·I, with the state's whole spin S, and include the sign of the isotope's magnetic moment. The isotropic part a is the contact term. The axial part b is half of the dipolar principal value of largest size, so an axial tensor has a + 2b along its axis and a − b across it. At g = 2, 28.0 MHz splits a line by 1 mT. Vzz is the electric field gradient's principal value of largest size, and η is |Vxx − Vyy|/|Vzz|. In the methods other than HSE06, b and Vzz are from the principal values whose axes lie nearest to HSE06's. An atom's spin is the net spin, in electrons, of all the space that is nearer to it than to any other atom, so a vacancy's is shared among its neighbours. The parts by angular momentum are those within its PAW sphere, which misses much of a diffuse orbital and can take in some of a neighbour's. Places are in Å from the defect's middle. They and the axes are in the Cartesian frame of the primitive cell below. A small v is a vacancy.", "notes": ["In the search this charge was never the lowest, at any Fermi level in the gap, so it would be seen only out of equilibrium, as after light or irradiation.", "Spin lies in the d shell of Hf. Except in high-spin d⁵ and octahedral d³, the missing orbital term can change its couplings by up to a factor of three, or even their sign."], "structure_in_HSE06": {"in_words": "One H lies between the sites, with 1 O at 0.98 Å. One In lies on a 7-fold site of Hf, with 7 O at 2.09 to 2.37 Å and 1 H at 2.61 Å. Those two atoms are 2.61 Å apart.", "atoms_as_element_x_y_z_spin": ["H 0.39 1.25 -0.05 0.01", "In -0.39 -1.25 0.05 0.00", "O 0.76 0.53 -0.60 0.01", "O 1.27 2.88 0.36 0.05", "O 1.46 -2.20 0.28 0.00", "O -1.06 -2.66 -1.44 0.00", "O 0.40 -0.47 1.98 0.00", "O -1.50 -2.77 1.23 0.00", "O -1.98 -0.02 1.02 0.00", "O -1.00 2.56 -1.40 0.00", "O -1.49 -0.06 -1.69 0.00", "Hf 2.70 1.58 -0.47 0.30", "O -1.45 2.47 1.22 0.00", "Hf 0.05 1.04 -2.65 0.01", "O 1.82 2.09 -2.32 0.02", "Hf -0.37 4.05 0.03 0.01", "Hf -0.81 0.99 2.65 0.00"]}, "spin_on_all_atoms_by_element": {"HSE06": {"H": 0.01, "Hf": 0.64, "In": 0.0, "O": 0.35}, "DD-PBE0": {"H": 0.01, "Hf": 0.63, "In": 0.0, "O": 0.36}, "r²SCAN": {"H": 0.01, "Hf": 0.64, "In": 0.0, "O": 0.35}, "PBEsol": {"H": 0.01, "Hf": 0.62, "In": 0.0, "O": 0.36}}, "isotopes": {"¹H": {"I": "1/2", "γ/2π_MHz/T": 42.577, "natural_abundance_percent": 99.9885, "tests_on_radicals": {"with s-like spin": {"all_electron_a_in_HSE06_MHz": 1440, "VASP's_error_percent": {"HSE06": 0, "r²SCAN": 1, "PBEsol": 0}}}}, "¹¹⁵In": {"I": "9/2", "γ/2π_MHz/T": 9.386, "Q_barn": 0.77, "natural_abundance_percent": 95.71, "tests_on_radicals": {"with s-like spin": {"all_electron_a_in_HSE06_MHz": 3007, "VASP's_error_percent": {"HSE06": -3, "r²SCAN": 0, "PBEsol": 1}}, "with pure p spin": {"all_electron_a_in_HSE06_MHz": -489, "VASP's_error_percent": {"HSE06": -3, "r²SCAN": 2, "PBEsol": -2}}, "VASP's_error_in_b_in_HSE06_percent": 0}}, "¹⁷⁷Hf": {"I": "7/2", "γ/2π_MHz/T": 1.728, "Q_barn": 3.37, "natural_abundance_percent": 18.6, "tests_on_radicals": {"with pure d spin": "none", "with s-like spin": {"all_electron_a_in_HSE06_MHz": 511, "VASP's_error_percent": {"HSE06": 10, "r²SCAN": 10, "PBEsol": 12}}, "VASP's_error_in_b_in_HSE06_percent": -7}}, "¹⁷O": {"I": "5/2", "γ/2π_MHz/T": -5.774, "Q_barn": -0.0256, "natural_abundance_percent": 0.038, "tests_on_radicals": {"with s-like spin": {"all_electron_a_in_HSE06_MHz": -275, "VASP's_error_percent": {"HSE06": 3, "r²SCAN": 15, "PBEsol": 6}}, "with pure p spin": {"all_electron_a_in_HSE06_MHz": -58.8, "VASP's_error_percent": {"HSE06": 5, "r²SCAN": 69, "PBEsol": 19}}, "VASP's_error_in_b_in_HSE06_percent": 2}}}, "about_the_shells": "No symmetry was imposed on the runs. The approximate point group has those of the crystal's operations that keep the nearby atoms within 0.07 Å (0.2 Å in a flexible network, if its bonds match), and the main spins and their couplings within 15%, in HSE06 or on a mesh if one was run. Spins and tensors are averaged over it, since the supercell and its k-point often have less symmetry than the defect. Where they split like nuclei by more than that, the group found is too low. A shell is the nuclei of one element that lie about as far from the defect's middle and whose principal values match within about 5% of the largest, by symmetry or by chance. Its values are their mean, and its place, neighbours and axis are those of one of them. Only the defect's own atoms, those with the most spin and the most strongly coupled are given, and none that lies nearly as close to the defect's image in the next cell. The values are for one frozen structure, whose spin can be gathered on fewer atoms than ESR finds. A real centre that hops or tunnels between like distortions shows their average, and one on another of the host's sites may differ.", "approximate_point_group": "C1", "shells": [{"nucleus": "¹H", "count": 1, "role": "the defect's own", "place_Å": "0.39 1.25 -0.05", "from_the_nearest_atom_with_the_most_spin_Å": 2.38, "neighbours": "1 O at 0.98 Å and 1 Hf at 2.38 Å", "spin_on_each_atom": {"HSE06": 0.011, "DD-PBE0": 0.011, "r²SCAN": 0.011, "PBEsol": 0.012}, "spin_in_its_sphere_in_HSE06": {"s": 0.002}, "isotropic_a_MHz": {"HSE06": 7.43, "DD-PBE0": 7.49, "r²SCAN": 8.02, "PBEsol": 7.37}, "axial_b_MHz": {"HSE06": 2.01, "DD-PBE0": 1.98, "r²SCAN": 1.84, "PBEsol": 1.64}, "principal_values_in_HSE06_MHz": [11.5, 5.91, 4.93], "axis_of_b_in_HSE06": "0.95 0.25 -0.17"}, {"nucleus": "¹¹⁵In", "count": 1, "role": "the defect's own", "place_Å": "-0.39 -1.25 0.05", "from_the_nearest_atom_with_the_most_spin_Å": 4.22, "neighbours": "7 O at 2.09 to 2.37 Å", "spin_on_each_atom": {"HSE06": 0.0, "DD-PBE0": 0.0, "r²SCAN": 0.0, "PBEsol": 0.0}, "isotropic_a_MHz": {"HSE06": 5.44, "DD-PBE0": 5.55, "r²SCAN": 4.75, "PBEsol": 4.61}, "axial_b_MHz": {"HSE06": 0.18, "DD-PBE0": 0.18, "r²SCAN": 0.19, "PBEsol": 0.26}, "principal_values_in_HSE06_MHz": [5.8, 5.31, 5.2], "axis_of_b_in_HSE06": "0.95 0.22 -0.20", "quadrupole_coupling_eQVzz/h_MHz": {"HSE06": 132, "DD-PBE0": 132, "r²SCAN": 126, "PBEsol": 127}, "η_in_HSE06": 0.13}, {"nucleus": "¹⁷⁷Hf", "count": 1, "role": "the one with the most spin in HSE06", "place_Å": "2.70 1.58 -0.47", "neighbours": "7 O at 2.10 to 2.24 Å and 1 H at 2.38 Å", "spin_on_each_atom": {"HSE06": 0.301, "DD-PBE0": 0.296, "r²SCAN": 0.28, "PBEsol": 0.238}, "spin_in_its_sphere_in_HSE06": {"s": 0.002, "p": 0.003, "d": 0.265}, "isotropic_a_MHz": {"HSE06": -15.2, "DD-PBE0": -12.5, "r²SCAN": -16.4}, "axial_b_MHz": {"HSE06": 7.36, "DD-PBE0": 7.48, "r²SCAN": 5.49, "PBEsol": 6.48}, "principal_values_in_HSE06_MHz": [-26.8, -18.2, -0.47], "axis_of_b_in_HSE06": "0.03 1.00 -0.07"}, {"nucleus": "¹⁷⁷Hf", "count": 1, "place_Å": "4.70 4.03 0.00", "from_the_nearest_atom_with_the_most_spin_Å": 3.2, "neighbours": "7 O at 2.07 to 2.25 Å", "spin_on_each_atom": {"HSE06": 0.16, "DD-PBE0": 0.159, "r²SCAN": 0.153, "PBEsol": 0.139}, "spin_in_its_sphere_in_HSE06": {"s": 0.001, "p": 0.003, "d": 0.132}, "isotropic_a_MHz": {"HSE06": -18.3, "DD-PBE0": -17.2, "r²SCAN": -24.8, "PBEsol": -10.2}, "axial_b_MHz": {"HSE06": 5.76, "DD-PBE0": 5.86, "r²SCAN": 4.99, "PBEsol": 5.36}, "principal_values_in_HSE06_MHz": [-25.2, -22.8, -6.75], "axis_of_b_in_HSE06": "0.98 0.20 0.07"}, {"nucleus": "¹⁷⁷Hf", "count": 1, "place_Å": "5.20 0.99 -2.63", "from_the_nearest_atom_with_the_most_spin_Å": 3.35, "neighbours": "7 O at 2.05 to 2.23 Å", "spin_on_each_atom": {"HSE06": 0.031, "DD-PBE0": 0.032, "r²SCAN": 0.035, "PBEsol": 0.04}, "spin_in_its_sphere_in_HSE06": {"s": 0.001, "d": 0.03}, "isotropic_a_MHz": {"HSE06": 18.0, "DD-PBE0": 18.2, "r²SCAN": 13.2, "PBEsol": 15.9}, "axial_b_MHz": {"HSE06": -0.89, "DD-PBE0": -0.92, "r²SCAN": -0.89, "PBEsol": -1.12}, "principal_values_in_HSE06_MHz": [19.0, 18.8, 16.2], "axis_of_b_in_HSE06": "-0.27 -0.57 0.78"}, {"nucleus": "¹⁷⁷Hf", "count": 1, "place_Å": "5.19 6.19 -2.60", "from_the_nearest_atom_with_the_most_spin_Å": 5.65, "neighbours": "7 O at 2.04 to 2.26 Å", "spin_on_each_atom": {"HSE06": 0.009, "DD-PBE0": 0.009, "r²SCAN": 0.011, "PBEsol": 0.013}, "spin_in_its_sphere_in_HSE06": {"d": 0.008}, "isotropic_a_MHz": {"HSE06": 16.5, "DD-PBE0": 16.9, "r²SCAN": 15.1, "PBEsol": 17.3}, "axial_b_MHz": {"HSE06": -0.4, "DD-PBE0": -0.41, "r²SCAN": -0.4, "PBEsol": -0.5}, "principal_values_in_HSE06_MHz": [17.1, 16.7, 15.7], "axis_of_b_in_HSE06": "0.56 0.02 0.83"}, {"nucleus": "¹⁷O", "count": 1, "place_Å": "4.30 2.55 -1.50", "from_the_nearest_atom_with_the_most_spin_Å": 2.14, "neighbours": "4 Hf at 2.12 to 2.28 Å", "spin_on_each_atom": {"HSE06": 0.087, "DD-PBE0": 0.087, "r²SCAN": 0.083, "PBEsol": 0.076}, "spin_in_its_sphere_in_HSE06": {"p": 0.02}, "isotropic_a_MHz": {"HSE06": -2.9, "DD-PBE0": -2.84, "r²SCAN": -8.26, "PBEsol": -0.32}, "core's_part_of_a_in_HSE06_MHz": 3.91, "axial_b_MHz": {"HSE06": -6.97, "DD-PBE0": -6.96, "r²SCAN": -6.79, "PBEsol": -5.98}, "principal_values_in_HSE06_MHz": [-16.8, 4.87, 3.28], "axis_of_b_in_HSE06": "-0.67 0.67 0.33", "quadrupole_coupling_eQVzz/h_MHz": {"HSE06": -0.36, "DD-PBE0": -0.36, "r²SCAN": -0.35, "PBEsol": -0.29}, "η_in_HSE06": 0.9}, {"nucleus": "¹⁷⁷Hf", "count": 1, "place_Å": "4.31 1.00 2.62", "from_the_nearest_atom_with_the_most_spin_Å": 3.54, "neighbours": "7 O at 2.04 to 2.24 Å", "spin_on_each_atom": {"HSE06": 0.011, "DD-PBE0": 0.011, "r²SCAN": 0.013, "PBEsol": 0.016}, "spin_in_its_sphere_in_HSE06": {"d": 0.01}, "isotropic_a_MHz": {"HSE06": 12.9, "DD-PBE0": 12.9, "r²SCAN": 10.5, "PBEsol": 12.1}, "axial_b_MHz": {"HSE06": -0.38, "DD-PBE0": -0.38, "r²SCAN": -0.37, "PBEsol": -0.42}, "principal_values_in_HSE06_MHz": [13.3, 13.1, 12.1], "axis_of_b_in_HSE06": "0.44 0.75 0.49"}], "agreement_between_methods": {"about": "Each is against HSE06. The overlap is 1 − Σ|s − s′|/Σ(|s| + |s′|) over all atoms, and is 1 where their spins are the same. The counts and the mean are over the shells above that have a principal value of 5 MHz or more in HSE06, and the mean is of the changes' sizes, in the principal value whose axis lies nearest to that of HSE06's largest. DD-PBE0 has nearly HSE06's share of exact exchange in this host, so their agreement is little test.", "DD-PBE0": {"overlap_of_the_atoms'_spins": 0.99, "shells_with_the_same_sign_of_a": "8 of 8", "same_strongest_shell": true, "mean_change_in_the_largest_principal_value_percent": 2}, "r²SCAN": {"overlap_of_the_atoms'_spins": 0.96, "shells_with_the_same_sign_of_a": "8 of 8", "same_strongest_shell": false, "mean_change_in_the_largest_principal_value_percent": 15}, "PBEsol": {"overlap_of_the_atoms'_spins": 0.89, "shells_with_the_same_sign_of_a": "7 of 8", "same_strongest_shell": false, "mean_change_in_the_largest_principal_value_percent": 22}}, "host_crystal": {"space_group": "P2_1/c", "primitive_cell_Å": ["5.1136 0.0000 -0.0068", "0.0000 5.1816 0.0000", "-0.8647 0.0000 5.2237"], "supercell_matrix": [[-1, 2, -1], [1, 2, 1], [2, -1, -1]], "nearest_image_Å": 12.4}, "run_times": ["a rough start in PBEsol or PBEsol+U, an HSE06 relaxation, and the couplings in HSE06 and then in the three other methods, in VASP (145 atoms): 8,363 s on 16 vCPUs (AMD EPYC)."]}